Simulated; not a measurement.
{"series": "Ions by the loss of F from RuF(CO)ₙ, in the gas", "what_changes": "the number of CO ligands, n", "about": "These values are gathered from the members' own records, and the series may have further members that aren't given here. A pair of members is compared in the methods that have both. The methods disagree on it if two put it in opposite orders, each by more than any stated margin, and it's otherwise too close to tell if one is within that margin. Signs are counted likewise. A percentage is null where the mean size is within the margin. Agreement between methods doesn't show that they're right.", "quantities": [{"quantity": "the threshold at 0 K of dissociative attachment, with the electron on what is lost, in eV", "methods_and_checks": ["A threshold is the least energy that an electron has to bring for the parts at rest, with no barrier or resonance calculated, and a negative one means that the step gives out energy. Single points in PySCF, in a triple-zeta basis with diffuse functions (quadruple zeta for CCSD(T)), on ωB97X-D3(BJ) structures, with a shared spin–orbit shift and, unless the value is vertical, zero-point energy. A member may never have been made. Each ion has the lowest form that any start reached. Other isomers weren't searched for, and may lie lower. Thresholds of attachment aren't checked against measurements."], "members": [{"member": "e⁻ + RuF → Ru + F⁻", "note": "The spin–orbit shift, which is only rough for a transition metal's ions, is 0.17 eV for this value. One determinant may give only part of the spin–orbit lowering of the free Ru, so thresholds that produce it may be too high.", "ωB97M-V": 1.22, "PBE0-D3(BJ)": 0.98, "r²SCAN-D4": 1.09, "B2GP-PLYP-D3(BJ)": 0.91, "CCSD(T)": 0.92}, {"member": "e⁻ + RuF(CO) → Ru(CO) + F⁻", "ωB97M-V": 0.99, "PBE0-D3(BJ)": 1.04, "r²SCAN-D4": 1.13, "B2GP-PLYP-D3(BJ)": 0.85, "CCSD(T)": 1.05}, {"member": "e⁻ + RuF(CO)2 → Ru(CO)2 + F⁻", "ωB97M-V": 1.52, "PBE0-D3(BJ)": 1.56, "r²SCAN-D4": 1.71, "B2GP-PLYP-D3(BJ)": 1.22, "CCSD(T)": 1.37}, {"member": "e⁻ + RuF(CO)3 → Ru(CO)3 + F⁻", "ωB97M-V": 1.04, "PBE0-D3(BJ)": 0.91, "r²SCAN-D4": 0.97, "B2GP-PLYP-D3(BJ)": 0.57, "CCSD(T)": 0.83}, {"member": "e⁻ + RuF(CO)4 → Ru(CO)4 + F⁻", "ωB97M-V": 0.25, "PBE0-D3(BJ)": 0.17, "r²SCAN-D4": 0.31, "B2GP-PLYP-D3(BJ)": -0.15}], "agreement": {"margin": 0.05, "all methods": {"on_each_member's_sign": {"agree": 4, "disagree": 1}, "on_each_pair's_order": {"agree": 8, "disagree": 1, "too_close_to_tell": 1}}, "PBE0-D3(BJ) against ωB97M-V": {"on_each_member's_sign": {"agree": 5, "disagree": 0}, "on_each_pair's_order": {"agree": 8, "disagree": 1, "too_close_to_tell": 1}, "mean_difference": -0.072, "mean_absolute_difference_as_percent_of_the_mean_size": 10.8, "mean_absolute_difference_in_changes_between_members_as_percent_of_their_mean_size": 27.1}, "r²SCAN-D4 against ωB97M-V": {"on_each_member's_sign": {"agree": 5, "disagree": 0}, "on_each_pair's_order": {"agree": 8, "disagree": 0, "too_close_to_tell": 2}, "mean_difference": 0.038, "mean_absolute_difference_as_percent_of_the_mean_size": 11.8, "mean_absolute_difference_in_changes_between_members_as_percent_of_their_mean_size": 30.7}, "B2GP-PLYP-D3(BJ) against ωB97M-V": {"on_each_member's_sign": {"agree": 4, "disagree": 1}, "on_each_pair's_order": {"agree": 9, "disagree": 0, "too_close_to_tell": 1}, "mean_difference": -0.324, "mean_absolute_difference_as_percent_of_the_mean_size": 32.3, "mean_absolute_difference_in_changes_between_members_as_percent_of_their_mean_size": 27.4}, "CCSD(T) against ωB97M-V": {"on_each_member's_sign": {"agree": 4, "disagree": 0}, "on_each_pair's_order": {"agree": 4, "disagree": 1, "too_close_to_tell": 1}, "mean_difference": -0.15, "mean_absolute_difference_as_percent_of_the_mean_size": 15.1, "mean_absolute_difference_in_changes_between_members_as_percent_of_their_mean_size": 64.4}}}, {"quantity": "the threshold at 0 K of dissociative ionisation, in eV", "methods_and_checks": ["A threshold is the least energy that an electron has to bring for the parts at rest, with no barrier or resonance calculated, and a negative one means that the step gives out energy. Single points in PySCF, in a triple-zeta basis with diffuse functions (quadruple zeta for CCSD(T)), on ωB97X-D3(BJ) structures, with a shared spin–orbit shift and, unless the value is vertical, zero-point energy. A member may never have been made. Each ion has the lowest form that any start reached. Other isomers weren't searched for, and may lie lower. The check that follows covers only the members that are marked as within it. On 16 measured thresholds of dissociative ionisation (of halomethanes, three hydrides and three carbonyls), ωB97M-V is off by a mean of 0.25 eV (2.1%), which passes the limit of 3% that was set beforehand, as do its trends."], "members": [{"member": "e⁻ + RuF → Ru⁺ + F + 2 e⁻", "note": "One determinant may give only part of the spin–orbit lowering of the free Ru⁺, so thresholds that produce it may be too high.", "ωB97M-V": 11.44, "PBE0-D3(BJ)": 11.51, "r²SCAN-D4": 11.89, "B2GP-PLYP-D3(BJ)": 11.42, "CCSD(T)": 11.47}, {"member": "e⁻ + RuF(CO) → Ru(CO)⁺ + F + 2 e⁻", "ωB97M-V": 11.72, "PBE0-D3(BJ)": 11.85, "r²SCAN-D4": 12.22, "B2GP-PLYP-D3(BJ)": 11.89, "CCSD(T)": 11.93}, {"member": "e⁻ + RuF(CO)2 → Ru(CO)2⁺ + F + 2 e⁻", "ωB97M-V": 12.07, "PBE0-D3(BJ)": 12.23, "r²SCAN-D4": 12.6, "B2GP-PLYP-D3(BJ)": 12.39, "CCSD(T)": 12.34}, {"member": "e⁻ + RuF(CO)3 → Ru(CO)3⁺ + F + 2 e⁻", "ωB97M-V": 11.53, "PBE0-D3(BJ)": 11.6, "r²SCAN-D4": 11.95, "B2GP-PLYP-D3(BJ)": 11.73, "CCSD(T)": 11.71}, {"member": "e⁻ + RuF(CO)4 → Ru(CO)4⁺ + F + 2 e⁻", "ωB97M-V": 10.73, "PBE0-D3(BJ)": 10.87, "r²SCAN-D4": 11.31, "B2GP-PLYP-D3(BJ)": 10.99}], "agreement": {"margin": 0.05, "all methods": {"on_each_member's_sign": {"agree": 5, "disagree": 0}, "on_each_pair's_order": {"agree": 10, "disagree": 0}}, "PBE0-D3(BJ) against ωB97M-V": {"on_each_member's_sign": {"agree": 5, "disagree": 0}, "on_each_pair's_order": {"agree": 10, "disagree": 0}, "mean_difference": 0.114, "mean_absolute_difference_as_percent_of_the_mean_size": 1.0, "mean_absolute_difference_in_changes_between_members_as_percent_of_their_mean_size": 8.4}, "r²SCAN-D4 against ωB97M-V": {"on_each_member's_sign": {"agree": 5, "disagree": 0}, "on_each_pair's_order": {"agree": 10, "disagree": 0}, "mean_difference": 0.496, "mean_absolute_difference_as_percent_of_the_mean_size": 4.3, "mean_absolute_difference_in_changes_between_members_as_percent_of_their_mean_size": 13.5}, "B2GP-PLYP-D3(BJ) against ωB97M-V": {"on_each_member's_sign": {"agree": 5, "disagree": 0}, "on_each_pair's_order": {"agree": 10, "disagree": 0}, "mean_difference": 0.186, "mean_absolute_difference_as_percent_of_the_mean_size": 1.7, "mean_absolute_difference_in_changes_between_members_as_percent_of_their_mean_size": 26.0}, "CCSD(T) against ωB97M-V": {"on_each_member's_sign": {"agree": 4, "disagree": 0}, "on_each_pair's_order": {"agree": 6, "disagree": 0}, "mean_difference": 0.173, "mean_absolute_difference_as_percent_of_the_mean_size": 1.5, "mean_absolute_difference_in_changes_between_members_as_percent_of_their_mean_size": 36.1}}}, {"quantity": "the threshold at 0 K of dissociative attachment, with the electron on what remains, in eV", "methods_and_checks": ["A threshold is the least energy that an electron has to bring for the parts at rest, with no barrier or resonance calculated, and a negative one means that the step gives out energy. Single points in PySCF, in a triple-zeta basis with diffuse functions (quadruple zeta for CCSD(T)), on ωB97X-D3(BJ) structures, with a shared spin–orbit shift and, unless the value is vertical, zero-point energy. A member may never have been made. Each ion has the lowest form that any start reached. Other isomers weren't searched for, and may lie lower. Thresholds of attachment aren't checked against measurements."], "members": [{"member": "e⁻ + RuF → Ru⁻ + F", "note": "ωB97M-V is 0.37 eV from CCSD(T) for this value, so the main value is unsure. The spin–orbit shift, which is only rough for a transition metal's ions, is 0.16 eV for this value. Its own record has more doubts.", "ωB97M-V": 3.61, "PBE0-D3(BJ)": 3.42, "r²SCAN-D4": 3.54, "B2GP-PLYP-D3(BJ)": 3.41, "CCSD(T)": 3.23}, {"member": "e⁻ + RuF(CO) → Ru(CO)⁻ + F", "note": "In the reference determinant of CCSD(T), Ru(CO)⁻ is a mixture of spins (⟨S²⟩ is 1.14, against 0.75 for a pure doublet), which makes CCSD(T) and B2GP-PLYP-D3(BJ) less sure.", "ωB97M-V": 3.41, "PBE0-D3(BJ)": 3.23, "r²SCAN-D4": 3.22, "B2GP-PLYP-D3(BJ)": 3.13, "CCSD(T)": 3.06}, {"member": "e⁻ + RuF(CO)2 → Ru(CO)2⁻ + F", "ωB97M-V": 3.68, "PBE0-D3(BJ)": 3.41, "r²SCAN-D4": 3.5, "B2GP-PLYP-D3(BJ)": 3.19, "CCSD(T)": 3.39}, {"member": "e⁻ + RuF(CO)3 → Ru(CO)3⁻ + F", "note": "ωB97M-V is 0.41 eV from CCSD(T) for this value, so the main value is unsure.", "ωB97M-V": 2.79, "PBE0-D3(BJ)": 2.32, "r²SCAN-D4": 2.26, "B2GP-PLYP-D3(BJ)": 1.94, "CCSD(T)": 2.38}, {"member": "e⁻ + RuF(CO)4 → Ru(CO)4⁻ + F", "note": "ωB97M-V lies 0.42 eV outside the other functionals' range for this value, so the main value is unsure. In smaller compounds of transition metals where it did so, CCSD(T) usually lay towards the others.", "ωB97M-V": 1.89, "PBE0-D3(BJ)": 1.46, "r²SCAN-D4": 1.48, "B2GP-PLYP-D3(BJ)": 1.24}], "agreement": {"margin": 0.05, "all methods": {"on_each_member's_sign": {"agree": 5, "disagree": 0}, "on_each_pair's_order": {"agree": 9, "disagree": 1}}, "PBE0-D3(BJ) against ωB97M-V": {"on_each_member's_sign": {"agree": 5, "disagree": 0}, "on_each_pair's_order": {"agree": 9, "disagree": 0, "too_close_to_tell": 1}, "mean_difference": -0.308, "mean_absolute_difference_as_percent_of_the_mean_size": 10.0, "mean_absolute_difference_in_changes_between_members_as_percent_of_their_mean_size": 18.6}, "r²SCAN-D4 against ωB97M-V": {"on_each_member's_sign": {"agree": 5, "disagree": 0}, "on_each_pair's_order": {"agree": 9, "disagree": 0, "too_close_to_tell": 1}, "mean_difference": -0.276, "mean_absolute_difference_as_percent_of_the_mean_size": 9.0, "mean_absolute_difference_in_changes_between_members_as_percent_of_their_mean_size": 26.1}, "B2GP-PLYP-D3(BJ) against ωB97M-V": {"on_each_member's_sign": {"agree": 5, "disagree": 0}, "on_each_pair's_order": {"agree": 9, "disagree": 1}, "mean_difference": -0.494, "mean_absolute_difference_as_percent_of_the_mean_size": 16.1, "mean_absolute_difference_in_changes_between_members_as_percent_of_their_mean_size": 38.0}, "CCSD(T) against ωB97M-V": {"on_each_member's_sign": {"agree": 4, "disagree": 0}, "on_each_pair's_order": {"agree": 6, "disagree": 0}, "mean_difference": -0.358, "mean_absolute_difference_as_percent_of_the_mean_size": 10.6, "mean_absolute_difference_in_changes_between_members_as_percent_of_their_mean_size": 13.6}}}]}